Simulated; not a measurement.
{"formula": "NiRuIn2", "space_group": "P4/mmm", "property": "plasma frequency and Fermi velocity", "method": {"name": "r²SCAN", "program": "The DFT code and BoltzTraP2 26.3.1", "known_error": "In our tests on 28 metals, its plasma frequencies missed the measured ones by 13% in the median and were mostly too high, most of all in the magnets Fe and FeSn, at 1.7 and 2.6 times the measured."}, "notes": ["BoltzTraP2 interpolated the bands from 294 irreducible k-points. The sums over the Fermi surface are at 300 K, without spin–orbit coupling. The plasma frequency is Drude's, unscreened. All electrons are taken to have one mean free path λ, which isn't calculated. Correlations that make electrons heavier are left out."], "values": {"plasma_frequency_eV": 4.55, "rms_fermi_velocity_1e5_m_per_s": 5.34, "resistivity_times_mean_free_path_1e-16_ohm_m2": 14.7, "lowest_plasma_frequency_eV": 4.07, "highest_plasma_frequency_eV": 4.78, "resistivity_times_mean_free_path_along_best_axis_1e-16_ohm_m2": 13.5, "resistivity_times_mean_free_path_along_worst_axis_1e-16_ohm_m2": 18.0}, "structure": {"cell": {"a": 4.43, "c": 3.231}, "sites": [["Ni", "1a", 0, 0, 0], ["Ru", "1c", 0.5, 0.5, 0], ["In", "2e", 0, 0.5, 0.5]], "relaxed_in": "r²SCAN", "starting_structure": "a calculated one from the Alexandria database"}, "ground_state": {"method": "r²SCAN", "program": "dft", "energy_above_hull_meV_per_atom": 104, "magnetic_order": "none"}, "notes_on_the_results": {"notes": ["The plasma frequency is 4.78 eV in the ab plane and 4.07 along c, with a root mean square of 4.55. On their own k-mesh, these sums have 0.44 states per eV and atom at the Fermi level.", "The resistivity times λ is 13.5 × 10⁻¹⁶ Ω m² in the ab plane and 18.0 along c, with a harmonic mean of 14.7."]}, "run_times": {"this_property": ["r²SCAN single point with band energies, 3 runs (4 atoms, 686 k-points): from 16 s (bands at 120 k-points) to 19 s (bands at 320 k-points) on 4 vCPUs (Intel Xeon), summing to 54 s.", "BoltzTraP2, band interpolation and Boltzmann transport, 2 runs (4 atoms, 4 bands): 7 s (294 irreducible k-points) and 8 s (120 irreducible k-points) on 4 vCPUs (AMD EPYC).", "Together these used 4.6 vCPU-minutes."]}}